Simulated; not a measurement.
{"formula": "Cs2NaCrO4", "space_group": "P2_1", "property": "electric field gradients and quadrupole couplings", "method": {"name": "r²SCAN+U (U = 1 eV on Cr)", "program": "dft", "known_error": "In our tests on 74 crystals, none a known magnet or with a U, 83 quadrupole couplings lay typically 10% from the measured ones, but small ones can be far off, and in four salts with nearly degenerate d orbitals Fe's Mössbauer splittings were mostly 1.6 to 3 times too large."}, "notes": ["The gradients are for atoms at rest. Vzz is the tensor's principal value of largest size. A coupling is the size of eQVzz/h, for the isotope's tabulated quadrupole moment Q (Stone, IAEA, INDC(NDS)-0833, 2021). A site's number counts its element's sites in the structure's order.", "The gradients are those of the magnetic state, whose order, uneven filling of the orbitals or slight distortion can give a site a gradient or an asymmetry that the structure's symmetry forbids. Where it makes a site's atoms differ, the largest is given. An NQR line leaves out the hyperfine field of that order, which would split it.", "The remaining notes are on the crystal's structure and ground state.", "r²SCAN+U can choose the wrong magnetic order, or give one to a crystal that really has none.", "With a U, an order of the d orbitals can distort a crystal far more than it really does."], "caution": "Some of these results are doubtful; see the notes after them.", "values": {"sites": {"Cs1": {"Vzz_1e21_V_per_m2": 6.99, "asymmetry": 0.31, "isotope": "133Cs", "quadrupole_coupling_size_MHz": 0.58, "highest_NQR_line_MHz": 0.123}, "Cs2": {"Vzz_1e21_V_per_m2": -4.58, "asymmetry": 0.14, "isotope": "133Cs", "quadrupole_coupling_size_MHz": 0.38, "highest_NQR_line_MHz": 0.081}, "Na": {"Vzz_1e21_V_per_m2": 0.51, "asymmetry": 0.1, "Vzz_axis": "towards a neighbouring O", "isotope": "23Na", "quadrupole_coupling_size_MHz": 1.28, "highest_NQR_line_MHz": 0.643}, "Cr": {"Vzz_1e21_V_per_m2": 9.3, "asymmetry": 0.34, "isotope": "53Cr", "quadrupole_coupling_size_MHz": 33.7, "highest_NQR_line_MHz": 17.2}, "O1": {"Vzz_1e21_V_per_m2": -4.31, "asymmetry": 0.82, "isotope": "17O", "quadrupole_coupling_size_MHz": 2.67, "highest_NQR_line_MHz": 0.727}, "O2": {"Vzz_1e21_V_per_m2": -4.22, "asymmetry": 0.68, "isotope": "17O", "quadrupole_coupling_size_MHz": 2.61, "highest_NQR_line_MHz": 0.729}, "O3": {"Vzz_1e21_V_per_m2": -4.32, "asymmetry": 0.68, "isotope": "17O", "quadrupole_coupling_size_MHz": 2.67, "highest_NQR_line_MHz": 0.746}, "O4": {"Vzz_1e21_V_per_m2": -4.15, "asymmetry": 0.8, "isotope": "17O", "quadrupole_coupling_size_MHz": 2.57, "highest_NQR_line_MHz": 0.702}}}, "structure": {"cell": {"a": 6.042, "b": 6.143, "c": 8.282, "beta": 92.99}, "sites": [["Cs", "2a", 0.1505, 0, 0.1817], ["Cs", "2a", 0.3012, 0.5034, 0.5119], ["Na", "2a", 0.3728, 0.5015, 0.0267], ["Cr", "2a", 0.2054, 0.003, 0.7586], ["O", "2a", 0.0578, 0.4974, 0.1759], ["O", "2a", 0.1985, 0.012, 0.5539], ["O", "2a", 0.3418, 0.7797, 0.8361], ["O", "2a", 0.3481, 0.227, 0.8296]], "relaxed_in": "r²SCAN+U (U = 1 eV on Cr)", "starting_structure": "a guess, made by putting other elements into another crystal's structure, and relaxing or resizing it with learned potentials"}, "ground_state": {"method": "r²SCAN+U", "program": "dft", "energy_above_hull_meV_per_atom": 0, "magnetic_order": "ferromagnetic", "kind_of_order_is_decided_in_this_method": false}, "notes_on_the_results": {"notes": ["Among the atoms of Na, Vzz lies along 2 different directions.", "Where the asymmetry is near 1, Vzz's sign and axis say little.", "The remaining notes are on the crystal's structure and ground state.", "The crystal's relaxation began in space group P2_1/m with 16 atoms in the primitive cell, and didn't keep that symmetry.", "The magnetic order is undecided, since the lowest states are too close to rank with confidence.", "The electrons with a U may settle in several states, and this is the lowest that a search found in this cell.", "In our tests on oxides of tetravalent or pentavalent Cr, so narrow a gap in r²SCAN with a U was typically a quarter of HSE06's. So it may be several times too narrow, though the only one that we could set against measurement was too wide."]}, "run_times": {"this_property": ["r²SCAN+U single point with electric field gradients (16 atoms, 140 k-points, spin-polarised): 97 s on 16 vCPUs (Intel Xeon)."]}}